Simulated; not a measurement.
{"formula": "C7H4O3Pb", "space_group": "P2_1/c", "property": "relaxed structure and formation energy", "method": {"name": "r²SCAN+rVV10", "program": "dft", "known_error": "On molecular and organic crystals with hydrogen in our tests, none with a Hubbard U, it put 14 formation energies 0.1 eV per atom below their measured enthalpies, and made volumes 5% too small, on average. Its competing phases and elements may have used any of our builds. Put on one zero, their energies agreed within 0.13 meV per atom in nine of ten, but about one magnetic run in fifty ended in another state."}, "notes": ["The values with spin–orbit coupling rest on a further run, with no atom moved. All the others leave it out. In our tests on four compounds of Pb, formation energies lay 0.12 eV per atom below measured enthalpies on average without the coupling, and 0.03 below with it.", "The hull is built from a list of measured and predicted phases of these elements, in the same method. Most of those were relaxed by a learned potential and then loosely by DFT, which in a few left the potential's cell as it was.", "Without spin–orbit coupling, which lowers free atoms of Tl, Pb, Bi and Po, the cohesive energy is too high.", "The formation energy leaves out zero-point energy, which matters with so much hydrogen.", "An organic compound can lie far above the hull and still keep, since its bonds change only over high barriers.", "The groups are judged by their atoms' distances, and leave out bonds to metals.", "A label such as H1 counts that element's sites, in the structure's order.", "The formation energy is relative to fcc Pb, H₂ molecules, graphite and O₂ molecules.", "Our list of phases has no other structure of this formula, so none was compared.", "The gap in r²SCAN+rVV10 is typically 20 to 30% too narrow, by our tests."], "values": {"formation_energy_eV_per_atom": -0.438, "energy_above_hull_meV_per_atom": 166, "cohesive_energy_eV_per_atom": 5.44, "band_gap_eV": 2.89, "gap_is_direct": false, "least_direct_gap_eV": 2.97, "density_g_per_cm3": 3.43, "volume_Å3_per_atom": 11.09, "magnetic_order": "none", "formation_energy_with_spin_orbit_eV_per_atom": -0.417, "band_gap_with_spin_orbit_eV": 2.85, "least_direct_gap_with_spin_orbit_eV": 2.94, "covalent_groups_of_non_metals_per_formula_unit": {"C7H4O3": 1}, "dimensions_of_bonding": 2, "is_polar": false, "nearest_neighbours_Å": {"H–C": 1.08, "C–O": 1.25, "C–C": 1.38, "Pb–O": 2.3}, "neighbours": {"Pb": "6 O (5 at 2.30 to 2.59 and 1 at 2.94 Å)", "H1, H2, H3 and H4": "1 C at 1.08 to 1.09 Å", "C1, C2, C4 and C7": "1 H at 1.08 to 1.09 Å and 2 C at 1.38 to 1.41 Å (C–C–C 119 to 122°)", "C3": "1 O at 1.33 Å and 2 C at 1.41 and 1.42 Å", "C5": "3 C (1 at 1.40, 1 at 1.42 and 1 at 1.48 Å)", "C6": "2 O at 1.25 and 1.28 Å (120° apart) and 1 C at 1.48 Å", "O1 and O3": "1 C at 1.28 to 1.33 Å and 2 Pb at 2.30 to 2.50 Å", "O2": "1 C at 1.25 Å and 2 Pb at 2.59 and 2.94 Å"}, "shortest_distances_of_other_pairs_Å": {"Pb–C": 3.09, "Pb–Pb": 3.93}, "lowest_mixture_of_other_formulas": [{"formula": "C", "share_of_atoms": 0.378}, {"formula": "Pb3(CO3)2(OH)2", "space_group": "C2", "share_of_atoms": 0.333, "formation_energy_eV_per_atom": -1.428, "structure_is_from": "our own calculations"}, {"formula": "CH4", "space_group": "I-43m", "share_of_atoms": 0.222, "formation_energy_eV_per_atom": -0.258, "structure_is_from": "the Materials Project"}, {"formula": "H2O", "space_group": "R-3", "share_of_atoms": 0.067, "formation_energy_eV_per_atom": -1.067, "structure_is_from": "the Materials Project"}], "energy_above_that_mixture_meV_per_atom": 166}, "structure": {"cell": {"a": 5.662, "b": 18.316, "c": 6.898, "beta": 111.57}, "sites": [["Pb", "4e", 0.1577, 0.0484, 0.324], ["H", "4e", 0.0666, 0.7589, 0.5191], ["H", "4e", 0.2477, 0.6671, 0.798], ["H", "4e", 0.3361, 0.6576, 0.3558], ["H", "4e", 0.3895, 0.2537, 0.2087], ["C", "4e", 0.0476, 0.666, 0.6999], ["C", "4e", 0.0545, 0.217, 0.9562], ["C", "4e", 0.1025, 0.1108, 0.762], ["C", "4e", 0.3113, 0.2143, 0.0841], ["C", "4e", 0.3653, 0.1096, 0.8875], ["C", "4e", 0.4576, 0.5562, 0.6475], ["C", "4e", 0.4632, 0.1606, 0.0488], ["O", "4e", -0.0065, 0.0622, 0.6129], ["O", "4e", 0.2551, 0.539, 0.5033], ["O", "4e", 0.4893, 0.0296, 0.6694]], "relaxed_in": "r²SCAN+rVV10", "before_relaxation": {"source": "a measured one from the Crystallography Open Database", "space_group": "P2_1/c", "cell": {"a": 5.814, "b": 18.89, "c": 6.884, "beta": 111.91}, "sites": [["Pb", "4e", 0.1578, 0.0433, 0.3243], ["H", "4e", 0.0418, 0.7467, 0.5231], ["H", "4e", 0.2045, 0.6607, 0.7755], ["H", "4e", 0.3714, 0.6572, 0.3793], ["H", "4e", 0.3891, 0.245, 0.1936], ["C", "4e", 0.035, 0.6605, 0.697], ["C", "4e", 0.062, 0.2122, 0.958], ["C", "4e", 0.11, 0.109, 0.761], ["C", "4e", 0.319, 0.2121, 0.087], ["C", "4e", 0.366, 0.1075, 0.887], ["C", "4e", 0.459, 0.5595, 0.652], ["C", "4e", 0.46, 0.1585, 0.041], ["O", "4e", 0.004, 0.0627, 0.614], ["O", "4e", 0.255, 0.5405, 0.502], ["O", "4e", 0.494, 0.0333, 0.665]]}}, "measured": ["Measured at 298 K: a = 5.814 Å, b = 18.890 Å, c = 6.884 Å and β = 111.91° (Yu et al., Acta Crystallographica E, 2006; COD 2210192). The relaxed volume is 5.2% smaller. In the measured cell, the relaxed fractional coordinates put every atom but H within 0.13 Å of its measured place, and every H within 0.28 Å. A measured place of H is often rough, above all where it was found with X-rays, which hardly see H and put it too near the atom that it is bonded to."], "notes_on_the_results": {"notes": ["DFT reaches this structure both by itself and after a learned potential has taken the relaxation's first steps. No distortion of lower symmetry was looked for, except any that an order of spins or orbitals brings, so the crystal may be unstable against one.", "Its volume ends 5% smaller than in the measured structure from which it began. The calculation leaves out thermal and zero-point expansion.", "Through its 6 O, Pb shares edges with 3 Pb. That count leaves out C.", "The strongest bonds, judged by their lengths, form layers, and the shortest contact between those is H–H at 2.52 Å. Between atoms other than H it is C–C at 3.40 Å.", "No moments survive from a start with parallel spins.", "The band gap is indirect, from a point near k = (0.01, 0, 0.39) to Γ. The least direct gap lies at a point near k = (0.05, 0, −0.21). Here k is in the reciprocal axes of the conventional cell."]}, "run_times": {"relaxation_and_ground_state": ["The learned potential PET-MAD, first guess at the structure, which DFT may not use (60 atoms): 26 s on 4 vCPUs (AMD EPYC).", "r²SCAN+rVV10 single point, 3 runs (60 atoms): from 10 s (10 k-points) to 31 s (16 k-points, spin-polarised) on 16 vCPUs (AMD EPYC), summing to 62 s.", "r²SCAN+rVV10 relaxation, 5 runs (60 atoms): from 14 s (10 k-points, 5 steps) to 36 s (16 k-points, 12 steps) on 16 vCPUs (AMD EPYC), summing to 1.9 min.", "r²SCAN+rVV10 single point with band energies, 3 runs (60 atoms, 16 k-points): from 17 s (bands at 20 k-points) to 27 s (bands at 52 k-points) on 16 vCPUs (AMD EPYC), summing to 62 s.", "r²SCAN+rVV10+SOC single point with band energies (60 atoms, 10 k-points, bands at 15 k-points): 30 s on 16 vCPUs (AMD EPYC).", "Together these used 73 vCPU-minutes."]}}